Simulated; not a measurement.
{"formula": "EuTiO3", "space_group": "Pm-3m", "property": "the electronic and static permittivities, Born charges and optical vibrations at Γ", "method": {"name": "the dielectric response, starting from the crystal as relaxed in PBE0", "program": "our DFT code", "as_run": ["Our DFT code calculated the response to a field and the vibrations at Γ by perturbation theory in PBE0, for the relaxed crystal, in its magnetic order. The force constants come from a coarser k-mesh than usual, on which soft polar vibrations come out too soft."], "in_general": "Perturbation theory gives the electronic permittivity and, except in most magnets, the Born charges. Where it can't take the ground state's functional, another stands in. Harmonic vibrations give the ions' part. Against measurements, r²SCAN's electronic permittivity was typically 5% off (HSE06's 2%), at worst 31% high or 66% low, and the top frequency 3%. Across 120 crystals, r²SCAN's static permittivity was typically 4% off below 20, and 21% above. Our DFT code gives the electrons' response and force constants. A repeat uses VASP. Our own scripts take slopes where runs give only forces or Berry phases, impose symmetry and sum rules, find the modes, and apply Gonze and Lee's formulas."}, "notes": ["Our DFT code calculated the response to a field and the vibrations at Γ by perturbation theory in PBE0, for the relaxed crystal, in its magnetic order. The force constants come from a coarser k-mesh than usual, on which soft polar vibrations come out too soft."], "caution": "Some of these results are doubtful; see the notes after them.", "values": {"electronic_permittivity": null, "static_permittivity": null, "refractive_index": null, "birefringence": null, "lowest_optical_vibration_at_Γ_in_cm⁻¹": null, "highest_vibration_at_Γ_without_the_longitudinal_shift_in_cm⁻¹": null, "highest_vibration_at_Γ_with_the_longitudinal_shift_in_cm⁻¹": null}, "structure": {"cell": {"a": 3.895}, "sites": [["Eu", "1a", 0, 0, 0], ["Ti", "1b", 0.5, 0.5, 0.5], ["O", "3c", 0, 0.5, 0.5]], "relaxed_in": "PBE0", "starting_structure": "a measured one from the Crystallography Open Database"}, "notes_on_the_results": {"notes": ["This tool's values are printed only as calculated, and are too unsure to count as results. It has a soft vibration that may be polar, which may need a finer k-mesh than is used for a cell of this size.", "Electronic permittivity ε∞, with the ions held: 6.54. Well below the gap and above the vibrations, the mean gives a refractive index of 2.558.", "Born charges in e, as means over directions: Eu +2.55, Ti +7.06, O −3.20 (principal values −5.35, −2.13 and −2.13).", "The static permittivity is too unsure to count as a result. A vibration at Γ is imaginary, at 51i cm⁻¹, so in PBE0 the crystal would distort, unless zero-point motion or heat holds it. The ions' response holds only at a minimum. Moving the atoms along the vibration at 51i cm⁻¹ would lower the space group to P4mm, R3m or Amm2, or further, depending on how its components are combined. From the electrons and the real vibrations alone, the static permittivity would be 27.2.", "Optical vibrations at Γ, without the longitudinal shift, in cm⁻¹: 51i* (×3), 144* (×3), 248 (×3), 536* (×3). Those marked * are infrared-active. The lowest one's kinetic energy is 80% O and 12% Eu, and the highest one's 100% O. With the field that a long polar wave brings, the highest frequency in any direction is 711 cm⁻¹, and that vibration's kinetic energy is 79% O and 20% Ti."], "on_the_method": {"caveats": ["This tool's values are printed only as calculated, and are too unsure to count as results. It has a soft vibration that may be polar, which may need a finer k-mesh than is used for a cell of this size.", "The static permittivity is too unsure to count as a result. A vibration at Γ is imaginary, at 51i cm⁻¹, so in PBE0 the crystal would distort, unless zero-point motion or heat holds it."]}}, "run_times": {"this_calculation": ["Our DFT code, PBE0 DFPT Γ-point phonons with their ground state (10 atoms, 4×4×4 k-mesh, spin-polarised): 12 min on 16 vCPUs (AMD EPYC).", "Our DFT code, PBE0 single point (10 atoms, 4×4×4 k-mesh, spin-polarised): 14 s on 16 vCPUs (AMD EPYC).", "Our DFT code, PBE0 DFPT permittivity and Born charges with their ground state (10 atoms, 4×4×4 k-mesh, spin-polarised): 80 s on 16 vCPUs (AMD EPYC).", "Together these used 3.7 vCPU-hours."]}}